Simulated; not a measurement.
{"formula": "ZrTa2Mn3", "space_group": "P4/mmm", "property": "magnetocrystalline anisotropy and orbital moments", "method": {"name": "r²SCAN with spin–orbit coupling, in the projected form, by second variation, summed by tetrahedra", "program": "dft", "known_error": "On 20 ferromagnetic metals in our tests, given their measured structures and orders, it had the measured easy direction for 16 and the anisotropy constant within a factor of two for 10, but another order can reverse its sign. r²SCAN has no unique form for spins that can tilt. On 60 random magnets with small cells, in the DFT code but with smearing, older PAW data and coarser k-meshes, the spin–orbit part in its multicollinear form, which we trust less, differed from the projected form's by a median of 21%, and had the other sign for 6. In the projected form, second variation came within 10% of self-consistent runs for 56 of the 58 of those that had both."}, "notes": ["With so heavy an element, second variation can be a third off a self-consistent result.", "The anisotropy is for 0 K, and includes the dipolar energy. We haven't tested the orbital moments against measurements.", "An element's sites are numbered as they come in the structure."], "caution": "The crystal's structure or ground state is in some doubt; see the notes after the results.", "values": {"anisotropy_constant_MJ_per_m3": -0.12, "anisotropy_energy_meV_per_magnetic_atom": -0.022, "easy_plane_at_right_angles_to": "c", "direction_is_clear_of_the_k_point_error": true, "orbital_moments_μB": {"spins along c": {"Zr": -0.003, "Ta": -0.008, "Mn1": 0.012, "Mn2": 0.008}, "spins along a": {"Zr": -0.005, "Ta": -0.008, "Mn1": 0.01, "Mn2": 0.01}}}, "structure": {"cell": {"a": 3.079, "c": 9.31}, "sites": [["Zr", "1a", 0, 0, 0], ["Ta", "2g", 0, 0, 0.336], ["Mn", "1d", 0.5, 0.5, 0.5], ["Mn", "2h", 0.5, 0.5, 0.1796]], "relaxed_in": "r²SCAN", "starting_structure": "a calculated one from the Alexandria database"}, "ground_state": {"method": "r²SCAN", "program": "dft", "energy_above_hull_meV_per_atom": 102, "magnetic_order": "ferromagnetic", "kind_of_order_is_decided_in_this_method": false}, "notes_on_the_results": {"notes": ["Spin–orbit coupling is added to the collinear state by second variation. In r²SCAN the spin moments within atomic spheres are Zr −0.06, Ta −0.07, Mn1 0.20, Mn2 0.21 μB.", "The spins lie in the plane at right angles to c. Along c they cost 0.0216 meV per magnetic atom more, so K = −0.117 MJ/m³, to within about 0.038 from the k-points and how they are summed.", "In meV per magnetic atom, the energy along a less that along c is made of −0.0112 from spin–orbit coupling in second variation with smearing, −0.0103 from removing the smearing and +0.0000 from the dipolar fields between the atoms (without a sample's shape). Half the change in each element's spin–orbit energy is Zr +0.0024, Ta −0.0016, Mn −0.0065. That splits what two elements cause together equally between them, and would add up to the first part if second order were exact. Here the shares add up to −0.0058, which is far from it, so they are at best a rough guide to which element causes the anisotropy.", "Orbital moments are means over a site's atoms, projected on orthogonalised (Löwdin) atomic orbitals, in second variation, and positive where parallel to the atom's spin.", "The dipolar part is summed over the spin density of the run without spin–orbit coupling. It leaves out each atom's field on itself, taking an atom to be all the points that lie nearest to it.", "In its projected form, r²SCAN sees the spin density only along the direction that is being tested, so a tilt of the spins away from that direction has no exchange field.", "By the DFT code's own check, second variation's spin–orbit part may be off even in sign, through terms of higher order in the coupling or too coarse a k-mesh.", "The finest k-mesh has 3,456 points. The directions' energies are summed on it by tetrahedra, which have no smearing but converge more slowly with the k-mesh. The density, the spin and orbital moments and the elements' shares have a Gaussian smearing of 0.1 eV. The PAW data and the cutoff, of 528 eV, are the defaults of the DFT code.", "The remaining notes are on the crystal's structure and ground state.", "The magnetic order is undecided, since the lowest states are too close to rank with confidence. DFT often gives a metal weak moments that the real one lacks, so this one's may not be real."]}, "run_times": {"this_property": ["r²SCAN single point (6 atoms, 432 k-points, spin-polarised): 24 s on 4 vCPUs (Intel Xeon).", "NumPy and SciPy, dipolar sum over the spin density: 3 s on 4 vCPUs (Intel Xeon).", "r²SCAN single point with force-theorem magnetic anisotropy, continued from the converged state (6 atoms, 432 k-points, 3,456-point k-mesh for the non-self-consistent bands, spin-polarised): 2.6 min on 4 vCPUs (Intel Xeon).", "Together these used 12 vCPU-minutes."]}}